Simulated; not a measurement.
{"formula": "ScVCu4Al2", "space_group": "P4/mmm", "property": "altermagnetism and spin splitting", "method": {"name": "r²SCAN", "program": "dft", "known_error": "Its classing of a given order agreed with a second analysis for all 137 antiferromagnets in our tests, so it is as sure as the calculated order and structure."}, "notes": ["In the calculated order, spins are opposed in half of the V–V pairs at 4.29 Å and in all at 6.01 Å. The real crystal's pattern can be another.", "The remaining notes are on the crystal's structure and ground state.", "r²SCAN can give a metal moments that are too large, or that the real one lacks, and can choose the wrong order."], "caution": "The crystal's structure or ground state is in some doubt; see the notes after the results.", "structure": {"cell": {"a": 4.286, "c": 6.006}, "sites": [["Sc", "1a", 0, 0, 0], ["V", "1d", 0.5, 0.5, 0.5], ["Cu", "4i", 0, 0.5, 0.2609], ["Al", "1b", 0, 0, 0.5], ["Al", "1c", 0.5, 0.5, 0]], "relaxed_in": "r²SCAN", "starting_structure": "a calculated one from the Open Quantum Materials Database"}, "values": {"is_altermagnet": false, "largest_spin_moment_within_a_sphere_μB": 1.84}, "ground_state": {"method": "r²SCAN", "program": "dft", "energy_above_hull_meV_per_atom": 70, "magnetic_order": "antiferromagnetic"}, "notes_on_the_results": {"notes": ["It isn't an altermagnet, since a translation takes one spin's atoms to the other's, which makes the two spins' bands the same at every k-point. None of the orders that were searched is one.", "The remaining notes are on the crystal's structure and ground state.", "In its magnetic order, a distortion strains the crystal by up to 0.5%, which is averaged out in the structure that is given."]}}